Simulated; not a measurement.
{"formula": "BaTiSiO5", "space_group": "C2/c", "property": "orbital make-up of the electronic states", "method": {"name": "r²SCAN, with Löwdin's projections of the states", "program": "our DFT code", "known_error": "In our tests on 61 crystals, our DFT code and VASP agreed within 0.05 eV on a centre and 1 point on a share nine times in ten, but another choice of orbitals often changes a share by 10 to 60% of itself, and typically moves a centre by 0.1 eV, or by 0.3 for an early metal's d and 0.7 for a metal's p."}, "notes": ["Our DFT code projects the states on free atoms' orbitals, made orthogonal by Löwdin's method, and our own script averages over energy, so counts and shares are approximate.", "A shell's centre is the mean energy of the middle 80% of its filled states, over all its element's atoms, and its marks are the means around their 10% and 90% points. Its count includes its share of the bonds, so a formally empty shell has one too.", "What a shell has below the lowest energy that is counted, as in the 2s bands of N, O and F, is left out, so its count can be short.", "Energies are from the valence-band top, and states are counted down to −12 eV, or −17 for Ba 5p. A shell may have gaps between its marks, so its centre is a mean and needn't be a level. Weight in a distant band can pull a mark far out, and the centre too.", "The shares of the highest filled and the lowest empty state are means over any states that are degenerate with them. Those within 0.3 eV can differ, since a flatter band nearby can outweigh that state.", "The rest of the states lies in shells that aren't named, such as most elements' outer s, or in no orbital, as between the atoms. Most metals' empty p shells aren't projected on, so their neighbours' counts and shares take in part of that weight.", "The empty d shell of Ba is projected on for the shares, and not for the counts.", "The d shell of Ba is wide enough to take in part of the neighbours' states, so its weight in the filled states can be too high.", "These states are calculated without spin–orbit coupling, which would split Ba 5p.", "The remaining notes are on the crystal's structure and ground state.", "The gap in r²SCAN is typically 20 to 30% too narrow, by our tests."], "values": {"filled_shells": {"Ba 5p": {"electrons_per_atom": 5.9, "centre_eV": -9.77, "lower_mark_eV": -10.0, "upper_mark_eV": -7.4}, "Ti 3d": {"electrons_per_atom": 1.9, "centre_eV": -3.01, "lower_mark_eV": -5.0, "upper_mark_eV": -1.0}, "Si 3p": {"electrons_per_atom": 0.9, "centre_eV": -3.92, "lower_mark_eV": -5.1, "upper_mark_eV": -1.7}, "O 2p": {"electrons_per_atom": 5.1, "centre_eV": -2.25, "lower_mark_eV": -4.9, "upper_mark_eV": -0.5}}, "shares_within_0.3_eV_of_the_valence_band_top_percent": {"O 2p": 94, "Ti 3d": 2, "Ba 5d": 1, "the rest": 3}, "shares_within_0.3_eV_of_the_conduction_band_bottom_percent": {"Ti 3d": 86, "O 2p": 9, "Si 3p": 2, "Ba 5d": 1, "the rest": 2}, "shares_of_the_highest_filled_state_percent": {"O 2p": 95, "the rest": 4}, "shares_of_the_lowest_empty_state_percent": {"Ti 3d": 91, "O 2p": 5, "Si 3p": 2, "the rest": 2}}, "structure": {"cell": {"a": 6.875, "b": 9.165, "c": 7.211, "beta": 113.52}, "sites": [["Ba", "4e", 0, 0.3342, 0.25], ["Ti", "4a", 0, 0, 0], ["Si", "4e", 0, 0.692, 0.25], ["O", "4e", 0, 0.0535, 0.25], ["O", "8f", 0.0837, 0.2029, 0.6112], ["O", "8f", 0.1923, 0.4154, 0.8966]], "relaxed_in": "r²SCAN", "starting_structure": "a calculated one from the Alexandria database"}, "ground_state": {"method": "r²SCAN", "program": "our DFT code", "energy_above_hull_meV_per_atom": 70, "magnetic_order": "none"}, "notes_on_the_results": {"notes": ["The highest energy at which Ba 5p holds most of the states is −9.55 eV, and the next band begins 2.95 eV above that."]}, "run_times": {"this_property": ["Our DFT code, r²SCAN single point with density of states, 2 runs (16 atoms, 100 k-points, 1,089-point k-mesh for the density of states): 28 to 34 s each on 16 vCPUs (AMD EPYC).", "Of these, the runs added for the analysis of the shells (methods run: r²SCAN) used 7.5 vCPU-minutes.", "Of these, the runs added for the analysis of the band edges (methods run: r²SCAN) used 9.1 vCPU-minutes.", "A calculation may also rest on runs that weren't added for it."]}}